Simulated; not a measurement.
{"formula": "Ni3(PO4)2·8H2O", "space_group": "C2/m", "property": "refractive index and optical absorption", "method": {"name": "r²SCAN+U+rVV10 by independent particles, moved to HSE06's gap, without excitons, local fields, phonons or spin–orbit coupling", "program": "dft", "known_error": "We have no test on magnets, and in our tests on 54 other crystals with direct gaps over 1.2 eV, it missed the refractive index measured below the gap by 3% on average."}, "notes": ["In a magnet one shift for all transitions is crude, and those within an ion's own shell, which colour many such crystals, are missing. Local fields would lower the index and the absorption most for light polarised perpendicular to its layers. In our tests on four layered semiconductors, that index less the one within the layers was 0.2 to 0.6 too high, so a large birefringence may be half the real one, and a small one many times too small or of the wrong sign.", "The onsets share the error of HSE06's gap. In our tests on 44 magnetic insulators of 3d metals, HSE06 missed the measured gap, mostly an edge of absorption, by 0.7 eV on average, and was usually too wide.", "The remaining notes are on the crystal's structure and ground state.", "In our tests on oxides of divalent Mn or Ni, the gap in r²SCAN with a U was mostly too narrow, by up to 1.8 eV.", "r²SCAN+U+rVV10 can choose the wrong magnetic order, or give one to a crystal that really has none."], "structure": {"cell": {"a": 9.88, "b": 12.878, "c": 4.61, "beta": 104.67}, "sites": [["Ni", "2a", 0, 0, 0], ["Ni", "4g", 0, 0.3871, 0], ["H", "8j", 0.0365, 0.2162, 0.2765], ["H", "8j", 0.1248, 0.0824, 0.6389], ["H", "8j", 0.1287, 0.3018, 0.4839], ["H", "8j", 0.1887, 0.1298, 0.9592], ["P", "4i", 0.3141, 0, 0.3841], ["O", "4i", 0.1557, 0, 0.3818], ["O", "4i", 0.3967, 0, 0.7154], ["O", "8j", 0.0985, 0.1166, 0.8102], ["O", "8j", 0.1031, 0.2727, 0.2798], ["O", "8j", 0.1572, 0.3995, 0.7724]], "relaxed_in": "r²SCAN+U+rVV10 (U = 2.4 eV on Ni)", "starting_structure": "a measured one from the Crystallography Open Database"}, "values": {"refractive_index_at_long_wavelengths": 1.63, "electronic_permittivity": 2.66, "refractive_index_at_589_nm": 1.64, "refractive_index_at_589_nm_by_polarisation": {"at 16° from a": 1.63, "along b": 1.64, "at 30° from c": 1.66}, "birefringence_at_long_wavelengths": 0.032, "birefringence_at_589_nm": 0.033, "abbe_number": 70, "onset_of_direct_absorption_at_1_per_μm_eV": 5.95, "onset_above_band_gap_eV": 0.31, "onset_of_direct_absorption_at_10_per_μm_eV": 6.42, "direct_absorption_at_589_nm_per_μm": 0, "efficiency_of_an_ideal_solar_cell_0.5_μm_thick_by_direct_absorption_percent": 0.0}, "measured": ["Measured: refractive index 1.632 (arupite, at 589 nm, least principal value).", "Measured: refractive index 1.63 (at 589 nm, least principal value).", "Measured: refractive index 1.68 (arupite, at 589 nm, greatest principal value)."], "ground_state": {"method": "r²SCAN+U+rVV10", "program": "dft", "energy_above_hull_meV_per_atom": 0, "magnetic_order": "antiferromagnetic"}, "notes_on_the_results": {"notes": ["Every transition is moved up by 1.30 eV, which makes the least direct gap 5.65 eV, as in HSE06. That is also its band gap, to within 0.02 eV.", "The transition across r²SCAN+U+rVV10's least direct gap is forbidden or nearly so: its Kane energy 2|p|²/m is under 0.01 eV. No transition at that point up to 3.0 eV higher has a mean Kane energy of 1 eV.", "Direct absorption that is under 1 per μm, but can still matter in a thick piece, begins at the least direct gap of 5.65 eV.", "Some polarisation reaches 1 per μm at 5.81 eV, and at 6.18 eV all of them do, a spread of 0.37 eV. The first polarisation lies along b and the last at 25° from a, 90° apart. In between, the strongest absorption falls back to 0.37 per μm, at 5.89 eV.", "Up to 13 eV, the mean ε₂, smoothed, has peaks of 0.92 at 6.5 eV and 2.4 at 11.7 eV."]}, "run_times": {"this_property": ["HSE06 single point with band energies (74 atoms, 12 k-points, bands at 4 k-points, spin-polarised): 72 s on 32 vCPUs (AMD EPYC).", "r²SCAN+U+rVV10 single point with independent-particle optics, 2 runs (74 atoms, 80 k-points, spin-polarised): 2.4 min (1 k-point for the optics, 133 empty bands) and 62 min (185 empty bands) on 16 vCPUs (AMD EPYC).", "Together these used 18 vCPU-hours."]}}